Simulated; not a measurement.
{"formula": "RbK2DyV2O8", "space_group": "P-3m1", "property": "band gap", "method": {"name": "HSE06, without phonons or spin–orbit coupling", "program": "our DFT code"}, "notes": ["HSE06's band edges were sought on its k-mesh, at points where the ground state's bands lie at or near their edges, and where its own levels pointed to a narrower gap. So a place that symmetry doesn't fix is usually taken from those bands, and is only rough.", "Real 4f levels can lie within the gap, and absorb light below it.", "Coordinates of k are in the reciprocal axes of the conventional cell.", "The remaining notes are on the crystal's structure and ground state.", "Dy is calculated as trivalent, with its 4f electrons held in the core, so their moment and levels are left out. Its PAW file is pslibrary's, regenerated with an added f projector that was set by agreement with VASP."], "structure": {"cell": {"a": 5.937, "c": 7.625}, "sites": [["Rb", "1a", 0, 0, 0], ["K", "2d", "1/3", "2/3", 0.3113], ["Dy", "1b", 0, 0, 0.5], ["V", "2d", "1/3", "2/3", 0.7551], ["O", "2d", "1/3", "2/3", 0.9712], ["O", "6i", 0.1756, 0.8244, 0.6748]], "relaxed_in": "r²SCAN", "starting_structure": "a calculated one from the Materials Project"}, "values": {"band_gap_eV": 4.98, "gap_type": "indirect", "valence_top_at": "M", "conduction_bottom_at": "Γ", "least_direct_gap_eV": 5.11, "least_direct_gap_at": "near k = (0.06, 0, 0.11)"}, "ground_state": {"method": "r²SCAN", "program": "our DFT code", "energy_above_hull_meV_per_atom": 0, "band_gap_eV": 3.8, "magnetic_order_without_4f_moments": "none"}, "notes_on_the_results": {"on_the_method": {"known_error": "In our tests on 35 oxides of early transition metals to which it gave over 4 eV, HSE06's gap was always wider than the measured one, mostly an edge of absorption, by 1.0 eV on average."}}, "run_times": {"this_property": ["Our DFT code, HSE06 single point with band energies (14 atoms, 36 k-points, bands at 4 k-points): 64 s on 16 vCPUs (Intel Xeon)."]}}